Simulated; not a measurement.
{"formula": "CeMnI6", "space_group": "P-31m", "property": "magnetic ground state among collinear orders", "method": {"name": "r²SCAN+U+rVV10 (U = 1.7 eV on Mn)", "program": "dft", "known_error": "On oxides and halides with a U in our tests, it told rightly whether a magnet has a net moment or is an antiferromagnet in 158 of 184, missed measured ordered moments by 0.3 μB on average, and gave an order to 10 of 11 that really have none."}, "notes": ["The moments are spins alone, and a site's is that within a sphere whose radius is about 0.4 of its atom's shortest bond.", "The values with spin–orbit coupling rest on a further run, with no atom moved and the spins started along c. All the others leave it out.", "r²SCAN leaves the 4f electron of trivalent Ce at the Fermi level, which can make an insulator a metal. A partly filled 4f shell has several states in r²SCAN, and a calculation can end in one that is up to 0.1 eV per atom above the lowest.", "In our tests on five chlorides and bromides, the gap in r²SCAN with a U was up to 1.5 eV too narrow.", "With spin–orbit coupling a gap in r²SCAN+U+rVV10 is usually too narrow, so it needn't be nearer the real one than the gap without."], "caution": "Some of these results are doubtful; see the notes after them.", "structure": {"cell": {"a": 7.246, "c": 7.181}, "sites": [["Ce", "1a", 0, 0, 0], ["Mn", "1b", 0, 0, 0.5], ["I", "6k", 0.3262, 0, 0.2616]], "relaxed_in": "r²SCAN+U+rVV10 (U = 1.7 eV on Mn)", "starting_structure": "a calculated one from the Alexandria database"}, "values": {"magnetic_order": "ferromagnetic", "kind_of_order_is_decided_in_this_method": false, "net_moment_μB_per_formula_unit": 5.0, "magnetisation_T": 0.18, "site_moments_μB": {"Ce": 0.12, "Mn": 4.6}, "with_spin_orbit": {"sizes_of_spin_moments_μB": {"Mn": 4.59}, "net_spin_moment_μB_per_formula_unit": 5.0}, "without_it_on_the_same_k_points": {"sizes_of_spin_moments_μB": {"Mn": 4.6}, "net_spin_moment_μB_per_formula_unit": 5.0}, "list_of_orders": [{"order": "spins opposed in none of the Mn–Mn pairs at 7.18 Å and 2/3 at 7.25 Å", "energy_meV_per_magnetic_atom": -0.2}, {"order": "parallel spins", "energy_meV_per_magnetic_atom": 0}, {"order": "spins opposed in all of the Mn–Mn pairs at 7.18 Å and 2/3 at 7.25 Å", "energy_meV_per_magnetic_atom": 1.0}, {"order": "spins opposed in all of the Mn–Mn pairs at 7.18 Å and none at 7.25 Å", "energy_meV_per_magnetic_atom": 1.0}]}, "ground_state": {"method": "r²SCAN+U+rVV10", "program": "dft", "energy_above_hull_meV_per_atom": 61}, "notes_on_the_results": {"notes": ["By their coarse meshes of k-points, the list's energies can be several meV off.", "The crystal's relaxation began in space group C2/m with 8 atoms in the primitive cell, and ended within 0.03 Å of the higher symmetry of space group P-31m.", "Another structure of this formula, one built by analogy with a form of BaUI₆, in space group C2/c, lies 17 meV per atom below the crystal.", "The magnetic order is undecided, since the lowest states are too close to rank with confidence. One of them has opposed spins and no net moment, and the values are for another. The spins lie 7.2 Å or more apart and hardly couple, so they would be paramagnetic at all but the lowest temperatures.", "No state is clearly lower than this one, of those found from eight collinear starts. The list's distances and energies, per Mn, are from rougher runs with fewer k-points, on the structure relaxed from parallel spins. With the two compared states relaxed and with the full k-points, the best other state lies 0.2 meV per Mn lower. That is so slight that parallel spins are shown by convention.", "Its Ce comes out tetravalent, with no moment, which is doubtful in a compound without N, O, F or Cl: in our tests Ce was trivalent in all 30 such compounds that had a gap and a measured structure, though most of their formulas ask for that. So the real crystal, if it exists, may have moments on Ce, and then a narrower gap or none, whatever the method's usual error."]}}